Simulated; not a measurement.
{"formula": "Rb2Zn(N3)4", "space_group": "Pca2_1", "property": "point defect", "of": {"defect": "Rb vacancy", "site": ["Rb", "4a", 0.014, 0.1788, 0]}, "method": {"name": "r²SCAN supercell at one k-point, searched from several starting structures in PBEsol, corrected for its size, and set against HSE06's band edges", "program": "VASP 6.6.1, with our DFT code for the band edges and the permittivity, and pydefect 0.10.1 for the correction"}, "notes": ["Charges from +3 to −1 were calculated, in a supercell of 120 atoms whose images lie 9.9 Å apart. There, at one mean-value k-point, away from Γ, VASP relaxed nine defect structures with PBEsol, and then, with r²SCAN, the best at each charge that the defect held. A relaxation stops, often at its first step in the second functional, once it is predicted to gain under 4 meV more in the first or 8 meV in the second, and that gain is counted. One that runs out of steps may have up to 50 meV left. The size correction (after Kumagai and Oba) uses a static permittivity of 4.5 to 8.3 by axis. Of two sites it is on the one that is lowest at a charge of +1, by 0.07 eV in PBEsol. Its other charges were started only there, and on another site its levels may differ.", "The remaining notes are on the crystal's structure and ground state.", "r²SCAN makes azides too stable beside N₂. So an azide can seem stable though the real one would release energy by giving off N₂.", "The gap in r²SCAN is typically 20 to 30% too narrow, by our tests."], "caution": "Some of these results are doubtful; see the notes after them.", "structure": {"cell": {"a": 20.618, "b": 6.642, "c": 7.277}, "sites": [["Rb", "4a", 0.014, 0.1788, 0], ["Rb", "4a", 0.1959, 0.1811, 0.2398], ["Zn", "4a", 0.1294, 0.5581, 0.7659], ["N", "4a", 0.0493, 0.4396, 0.6534], ["N", "4a", 0.0553, 0.2232, 0.3989], ["N", "4a", 0.0533, 0.3304, 0.524], ["N", "4a", 0.0933, 0.8186, 0.2004], ["N", "4a", 0.1047, 0.8574, 0.736], ["N", "4a", 0.1077, 0.6762, 0.1189], ["N", "4a", 0.1227, 0.5275, 0.0371], ["N", "4a", 0.1338, 0.005, 0.7756], ["N", "4a", 0.1596, 0.1547, 0.8148], ["N", "4a", 0.2062, 0.5287, 0.6043], ["N", "4a", 0.2272, 0.6831, 0.5436], ["N", "4a", 0.2514, 0.8291, 0.983]], "relaxed_in": "r²SCAN", "starting_structure": "a calculated one from the Materials Project"}, "values": {"stable_charges": null, "transition_levels": null, "formation_energy_with_fermi_level_at_valence_band_top_eV": null, "formation_energy_with_fermi_level_in_mid_gap_eV": null}, "ground_state": {"method": "r²SCAN", "program": "our DFT code", "energy_above_hull_meV_per_atom": 173, "magnetic_order": "none"}, "notes_on_the_results": {"notes": ["The band edges are HSE06's, by our DFT code, 5.3 eV apart. Aligned by the mean electrostatic potential, HSE06's valence-band top lies 0.51 eV below r²SCAN's, and its conduction-band bottom 0.43 eV above r²SCAN's, whose gap is 4.33 eV with the supercell's settings. Unless it is said below, a deep level stays put while those edges move, so its depth changes by that edge's shift.", "The defect's levels aren't settled, since at a charge of +3 a run didn't finish or didn't settle.", "The study goes on without counting those runs of the defect, so none of the numbers below is settled. That leaves no calculated state at a charge of +3, though one there may be stable. It may lie far lower, so any formation energy below may be far too high, and any charge beyond those that were calculated is a guess. As the Fermi level rises through the gap, the defect's charge goes from 0 to −1. (0/−1) lies 1.54 eV above the valence-band top and 3.73 eV below the conduction-band bottom: its hole traps itself on and around one N (one with 1 N and 3 Rb neighbours). That comes from the closed shell's own orbital, counted from the band edge, which avoids the self-interaction that spreads such a carrier. This level moves with that edge, so HSE06's shift is no part of its depth.", "At a charge of −1, its 13 nearest N (at first 3.00 to 3.66 Å away) move by up to 0.5 Å outwards. At a charge of 0 the defect has the trapped hole. 46% of its orbital is on one N, with 43% on another N nearby. The first N's bond to N, of 1.18 Å, hardly changes, and its 3 bonds to Rb, of 3.01 to 3.31 Å, lengthen by between 0.02 and 0.33 Å. The N moves 0.30 Å relative to those neighbours. Farther out, one Zn at 4.06 Å moves most, by 0.84 Å.", "Formation energy, not settled: 2.23 eV with the Fermi level in mid-gap (3.33 eV at the valence-band top and −0.40 eV at the conduction-band bottom), with a chemical potential, counted from the element at 0 K, of −0.73 eV for Rb, in equilibrium with solid RbN₃ from the Materials Project. By these energies the crystal can't form from N₂ at 1000 K and 1 bar (−1.03 eV for N), so, of the growths that its competing phases allow, the one that needs the least of that gas is taken, whether or not it is the best. Where the energy is below zero, the defect would form until it had moved the Fermi level. These energies put the crystal 168 meV per atom above its competing phases of other formulas, so it is taken as level with them, which narrows the chemical potentials' range or fixes them.", "At a charge of 0 the defect can capture an electron from the conduction-band bottom, which frees 3.73 eV. Its luminescence isn't settled, since its levels aren't, so these numbers are only for information. The atoms then move, by 9.5 amu^½ Å in mass-weighted distance, and give 1.31 eV to phonons, so the emission peaks at 2.42 eV. Of that relaxation, 0.24 eV is the correction for the cell's size, mostly for the ions' polarisation beyond it. The motion and its forces are only those within the cell. By the forces that set off that motion, the phonons' mean energy is 33 meV, and so the Huang–Rhys factor is 40. That makes the band 0.49 eV wide at half its height in the cold, and 0.65 eV at 300 K. The two states' parabolas cross 1.1 eV up, which is the classical barrier to capture without light. Any error in HSE06's gap passes into these energies.", "At a charge of +3 at least one starting structure didn't settle, or rearranged the whole cell, and is left out."], "on_the_method": {"known_error": "This sort of defect wasn't checked systematically, but donors' levels deeper than 0.1 eV were 0.4 eV from measured ones on average, and anion vacancies' 0.6 eV; formation energies were 0.5 eV off for Schottky and Frenkel pairs, nearly all in halides, and a like calculation of neutral oxygen vacancies was 0.8 eV off."}}, "run_times": {"this_property": ["Our DFT code, r²SCAN single point (60 atoms, 12 k-points): 26 s on 16 vCPUs (Intel Xeon).", "Our DFT code, HSE06 single point with band energies (60 atoms, 9 k-points, bands at 2 k-points): 4.8 min on 32 vCPUs (Intel Xeon).", "Our DFT code, r²SCAN single point with band energies (60 atoms, 18 k-points, bands at 4 k-points): 17 s on 16 vCPUs (Intel Xeon).", "Our DFT code, r²SCAN DFPT Γ-point phonons, permittivity and Born charges with their ground state (60 atoms, 12 k-points, further k-points of its own for the field's response): 6.8 min on 16 vCPUs (Intel Xeon).", "pydefect, finite-size charge corrections, 23 runs: 2 to 4 s each on 4 vCPUs, summing to 64 s.", "Its runs, timed or not, include those on the perfect crystal, and any on an element, but not those behind its hull of competing phases."]}}